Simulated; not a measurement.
{"material": "amorphous Zn₇₈Zr₁₃Ge₉ oxide", "family": "amorphous oxide semiconductors", "design": {"base": "Zn", "second": "Zr", "second_percent": 13, "third": "Ge", "third_percent": 9, "fourth": null, "fourth_percent": 0}, "nominal_atomic_percent": {"Ge": 4.05, "O": 54.95, "Zn": 35.14, "Zr": 5.86}, "method": "The learned potential PET-MAD-S 1.6 cooled 6 melts of about 101 atoms (starting temperature 2400 to 2600 K) at 53 to 57 K/ps, with its pressure corrected to DFT's, to 45% of their starting temperature, and then to 300 K in a few ps. r²SCAN+rVV10 then relaxed each glass's atoms and volume at 0 K. Springs kept the hot anions from pairing. So fast a quench leaves more disorder than a real glass has, and the composition may really crystallise or unmix. VASP then calculated the cells in r²SCAN+rVV10 at one k-point, without spin. A cell counts as relaxed if no force is over 0.15 eV/Å. A learned potential proposes how the ions follow a strain or a field, and directions in which it slides are pinned. That can leave one cell's modulus a fifth too high. The moduli are Voigt's averages, an upper bound. Neighbours are counted within 1.32 times the cation's usual distance to its three nearest anions, and their means are over the cations. The mean bond length averages each kind of bond's median. The formation energy is from the elements' crystals and molecules, whose runs had their own cutoff and k-meshes, with no correction. The electrons' responses are plain r²SCAN's. ε∞ is from our DFT code, by perturbation theory on a 3×3×3 mesh, with the cells as VASP had relaxed them. The ions' part of κ is VASP's, with Born charges from a finite field at one k-point. The spectrum is VASP's, of independent electrons on a 3×3×3 mesh, with the empty bands raised by HSE06's shift. Tauc's line is fitted where α is 30,000 to 200,000 per cm, and no gap is given where it ends well below the cells' lowest transitions. The index is at 633 nm, from our DFT code's ε∞, with that spectrum's dispersion.", "check_against_measurements": {"summary": "Against measurements on dense films and bulk glasses of oxides and oxynitrides, this method's mean error, and its root-mean-square error in a change, were: density 1% low and 5% (45 cases); Young's modulus 18% low and 21% (29 cases); index 1% high and 3% (34 cases); dielectric constant κ 3% low and 37% (76 cases); Tauc gap 13% low and 23% (31 cases, and 1 with no value). Over amorphous materials of all sorts, they were 1% high and 2% for 50 bond lengths, and 1% high and 13% for 53 coordination numbers. No formation energy or thermal conductivity was compared. Those cases had ε∞ from VASP's finite field at one k-point, so the index and κ with our DFT code's ε∞ haven't been compared with measurements.", "properties": {"density": {"bar": "met", "least_change_taken_as_resolved": "12%"}, "Young's modulus": {"bar": "missed, with an error in a change of 21% (23% among films), against a bar of 11% and 64% for predicting no change", "least_change_taken_as_resolved": "26%"}, "refractive index": {"bar": "missed, with an error in a change of 4.1% among films, against a bar of 3.5% and 19% for predicting no change", "least_change_taken_as_resolved": "7%"}, "dielectric constant κ": {"bar": "missed, with an error in a change of 37% (45% among films), against a bar of 15% and 90% for predicting no change", "least_change_taken_as_resolved": "57%"}, "mean bond length": {"bar": "missed, with an error in a change of 2.7% among films, against a bar of 2% and 22% for predicting no change", "least_change_taken_as_resolved": "4%"}, "mean coordination number": {"bar": "missed, with an error in a change of 13% (15% among films), against a bar of 10% and 69% for predicting no change", "least_change_taken_as_resolved": "17%"}}}, "density_g_per_cm3": {"mean": 5.491, "standard_error": 0.046, "cells": 6}, "youngs_modulus_gpa": {"mean": 98.849, "standard_error": 3.764, "cells": 6}, "refractive_index": {"mean": 2.065, "standard_error": 0.006, "cells": 4}, "static_dielectric_constant": {"mean": 15.036, "standard_error": 0.229, "cells": 4}, "mean_coordination": {"mean": 4.507, "standard_error": 0.024, "cells": 6}, "mean_bond_length_angstrom": {"mean": 1.993, "standard_error": 0.001, "cells": 6}, "formation_energy_ev_per_atom": {"mean": -1.955, "standard_error": 0.006, "cells": 6}, "reuss_lower_bound_on_youngs_modulus_gpa": 88.314, "neighbours": {"Ge": {"O": {"number": 4.167, "median_distance_angstrom": 1.772}}, "O": {"Ge": {"number": 0.301, "median_distance_angstrom": 1.772}, "Zn": {"number": 2.732, "median_distance_angstrom": 1.989}, "Zr": {"number": 0.66, "median_distance_angstrom": 2.11}}, "Zn": {"O": {"number": 4.278, "median_distance_angstrom": 1.989}}, "Zr": {"O": {"number": 6.083, "median_distance_angstrom": 2.11}}}, "notes_on_the_results": {"remarks": ["HSE06's highest filled and lowest empty levels at Γ, which may be a defect's, lie 3.26, 3.29, 3.06, 3.24 eV apart in the cells. It puts the six levels on each side of the gap 1.29 eV further apart, on average, than r²SCAN does.", "No Tauc gap is given, since the fitted line ends below the cells' lowest transitions.", "The cells' own indices are 2.069, 2.049, 2.075, 2.066, and those cells' mean density is 5.529 g/cm³."]}, "run_times": ["r²SCAN response to a field in our DFT code, 4 runs (100 to 102 atoms): 26 to 33 s each on one H100."]}